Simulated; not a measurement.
{"property": "adsorption energy", "adsorbate": "SiH2I2", "adsorbate_name": "diiodosilane", "adsorbate_formula": "H2I2Si", "surface": "bare NiSi(010), in the setting Pnma, whose b is the shortest axis", "series": ["Adsorption of the disubstituted silanes, SiH2X2, on bare NiSi(010), in the setting Pnma, whose b is the shortest axis, changing the group X", "Adsorption of SiH2I2 on bare silicides and aluminides, changing the compound"], "definition": "The energy of the slab with one adsorbate, less those of the relaxed clean slab and the free adsorbate, so that a negative one means binding. It has no zero-point, thermal or spin–orbit term.", "method": "Plane-wave PAW DFT, with a dipole correction and Gaussian smearing of 0.2 eV, extrapolated to none. r²SCAN+rVV10 relaxed the slabs at a cutoff of 570 eV with a shifted 2×2 mesh, and their energies are single points with a shifted 3×3 mesh. rev-vdW-DF2 and vdW-DF2 each relaxed the lowest structure and its references again, with no search of its own (so a looser form may be lower in it) and with the slab scaled to its own lattice, at 510 eV (570 for vdW-DF2). The free adsorbate is in a box, at Γ with 0.01 eV of smearing. The DFT code's cutoffs are the middle of a smooth edge, and its single points have its search for lower electronic states. The slab's runs have no spin.", "slab": "The slab was cut from the bulk crystal, with 5 atomic layers. The lowest 2 are held at the bulk's places. Its cell has 40 Ni and 40 Si, and one adsorbate on one side, which is 0.89 per nm².", "search": "The learned potential PET-MAD with D3 and another learned potential proposed poses from 208 starts and 48 further moves. DFT took a few steps in 13 trials, and went on to relax 3. The search was for the whole molecule, and didn't look for its reactions, whose products may lie much lower. Starts were put in contact, so a barrier may lie between the gas and a structure here.", "known_errors": "This sort of face wasn't checked against measurements. On others r²SCAN+rVV10 mostly bound small adsorbates too strongly, with mean errors of 23% for atoms, radicals and CO on bare metals, 31% for other molecules there and 41% on bare conducting compounds. Against the RPA on its own structures, on Cu, Ru, Mo and TiN, r²SCAN+rVV10 bound molecules more strongly by 0.42 eV on average (44%, in 38 cases), and atoms and radicals by 0.45 eV (12%, in 17). rev-vdW-DF2 did so by 21% and 13%. In 70 random cases, two searches that were at least as thorough as this one differed by over 0.05 eV in five (by up to 1.2 eV, or about 50%), and in a sixth only one of them found a minimum with the molecule whole. So a lower structure is missed in a few per cent or more. In 25 cases, 1.3 to 2 times the area moved the energy by 0.02 eV on average (1%), and 0.19 at most. On ten metallic faces two more held layers moved CO's and O's energies by 0.06 eV on average (2%), and by 0.13 at most.", "notes": ["This five-layer slab takes a (1×2) distortion of up to 0.5 Å, which is calculated and not a measured one, and an adsorbate can change it.", "The energies here count from a higher, metastable form."], "doubts": ["Some of these results are doubtful; see the notes after them."], "adsorption_energy_eV": {"r²SCAN+rVV10": -2.45, "rev-vdW-DF2": -2.2, "vdW-DF2": null}, "why_null": {"vdW-DF2": "It didn't keep this form in that functional. It is split into H2ISi (bonded to the surface's Si) and I (bonded to the surface's Si). Within the adsorbate 1 I–Si bond opened."}, "agreement": "The 2 functionals agree on the sign. They span 0.25 eV, or 10% of r²SCAN+rVV10's value.", "lower_product_from_another_start": {"about": "So in r²SCAN+rVV10 the whole adsorbate is at best metastable. The barrier to this wasn't calculated and may be high, and other products may lie lower.", "binding": "It is split into SiH2 (bonded to the surface's Ni and Si), I (bonded to the surface's Ni) and I (bonded to the surface's Si). Within the adsorbate 2 I–Si bonds opened.", "energy_from_the_same_zero_eV": {"r²SCAN+rVV10": -3.16, "rev-vdW-DF2": -2.92, "vdW-DF2": -1.68}}, "in_r²SCAN+rVV10": {"geometry": {"about": "A bond here is a distance within 0.4 Å of the sum of two covalent radii, or 0.3 Å with H.", "binding": "2 of its I are each bonded to 1 Si of the surface; its Si is bonded to 1 Si of the surface.", "bonds_to_the_surface": {"adsorbate I (which had bonds to 1 Si) to surface Si": {"ang": [2.62, 2.7], "bond_index_ICOBI": [0.67, 0.56]}, "adsorbate Si (which had bonds to 2 H and 2 I) to surface Si": {"ang": [2.38], "bond_index_ICOBI": [0.87]}}, "height_of_its_lowest_Si_over_the_outermost_Ni_and_Si_ang": 2.21, "its_most_changed_bonds_free_and_adsorbed_ang": {"I–Si": [[2.435, 2.92], [2.435, 2.727]], "Si–H": [[1.475, 1.493], [1.475, 1.482]]}, "largest_move_in_the_slab_but_for_H_ang": {"Si": 0.17}, "shortest_distance_to_its_periodic_images_ang": 4.58}, "parts_of_the_energy_eV": {"straining_the_slab": 0.13, "straining_the_adsorbate": 3.04, "between_its_periodic_images_without_the_slab": -0.03, "joining_the_two_in_those_shapes": -5.59}, "rVV10's_term_within_the_whole_eV": -0.57, "bader_charges_e": {"net_on_the_adsorbate's_atoms": -0.7, "at_its_closest_bonds_before_and_after": {"adsorbate Si (which had bonds to 2 H and 2 I)": [2.51, 1.53], "adsorbate I (which had bonds to 1 Si)": [-0.59, -0.45], "surface Si": [0.27, 0.5]}}, "dipole_of_the_free_adsorbate_debye": 0.78, "work_function_clean_and_covered_eV": [4.81, 4.54], "vibrations": {"about": "Harmonic and unscaled. The slab is fixed but for atoms bonded to the adsorbate (unless 6.5 or more times as heavy as their partner), so some modes are partly the slab's. The zero-point change is with all of it fixed. The adsorbed list has only modes with over 12% of their kinetic energy on the adsorbate, so it may lack the I–Si stretching against the surface, in which mostly the slab's lighter atom moves. Modes against the surface are rough, and those under 100 cm⁻¹ aren't listed.", "free_per_cm": [2261, 2242, 929, 792, 664, 497, 395, 326], "adsorbed_per_cm": [2211, 2095, 799, 770, 726, 449, 418, 185, 135, 128], "change_of_zero_point_energy_on_adsorption_eV": -0.01}, "other_relaxed_structures": [{"binding": "1 of its I is bonded to 1 Ni of the surface; 1 of its I is bonded to 2 Ni of the surface; its Si is bonded to 1 Si of the surface.", "closest_bonds": ["adsorbate I (which had bonds to 1 Si) to surface Ni, 2.61 Å", "adsorbate I (which had bonds to 1 Si) to surface Ni, 2.62 Å"], "energy_from_the_same_zero_eV": -2.39}], "structure": {"about": "In Å, from the slab's nearest atom, with z along the outward normal.", "cell_ang": [[10.179, 0.0, 0.0], [0.0, 11.095, 0.0], [0.0, 0.0, 28.0]], "adsorbate": ["Si 0.33 1.22 2.02", "H 0.27 2.71 1.95", "H 0.26 0.65 3.38", "I -2.56 1.54 2.28", "I 3.04 1.46 2.21"], "nearest_atoms_of_the_slab": ["Si 0.00 0.00 0.00", "Ni 0.83 4.07 -0.15", "Si -2.60 2.60 -0.11", "Si 2.56 2.64 -0.17", "Si 5.09 -0.12 -0.27", "Ni 0.97 1.59 -1.54", "Ni -1.69 4.81 -0.29", "Si -0.67 3.19 -1.58", "Ni 3.36 -1.51 -0.19", "Ni 3.50 0.98 -1.63"]}}, "as_the_other_functionals_relaxed_it": {"rev-vdW-DF2": {"lattice_longer_by_percent": 0.9, "binding": "2 of its I are each bonded to 1 Si of the surface; its Si is bonded to 1 Si of the surface. Within the slab 3 Ni–Si bonds formed.", "bond_from_its_I_to_Si_ang": 2.64, "clean_slab's_largest_move_from_r²SCAN+rVV10's_scaled_one_ang": 0.5}}, "orbital_levels_from_the_vacuum_eV": {"about": "An empty level within 1.2 eV of the vacuum is left out.", "r²SCAN+rVV10": {"free_adsorbate": {"highest_filled": -6.93, "lowest_empty": -2.03}}}, "notes_on_the_results": {"doubts": ["In rev-vdW-DF2 an atom of the slab far from the adsorbate moved by 0.5 Å, so that value may depend on the size of the cell, and compare two forms of the slab.", "It counts as whole, but has 1 I–Si bond stretched by over 18%, and so has gone part of the way to a reaction."]}, "runs_below": "They are those on the slab with its adsorbate, and any that ran out of memory. The references' had like inputs, and are left out with their warnings. The first steps were stopped after six on purpose, which the DFT code can call a failure.", "run_times": ["relaxations with a learned potential, and not DFT (85 atoms): 29 s on one shared H100.", "search for poses with the learned potential PET-MAD-S 1.6.0 and D3 (85 atoms): 934 s on 16 vCPUs (AMD EPYC).", "r²SCAN+rVV10 first steps from several poses in the DFT code, 4 runs (85 atoms): 487 to 1,367 s each on 8 vCPUs (Intel Xeon).", "r²SCAN+rVV10 relaxation, 2 runs (85 atoms): 114 to 253 s each on 8 vCPUs (AMD EPYC).", "r²SCAN+rVV10 forces at displaced structures, for vibrations, in the DFT code (85 atoms): 2,495 s on 8 vCPUs (AMD EPYC).", "r²SCAN+rVV10 single point, 3 runs (85 atoms): 366 to 877 s each on 8 vCPUs (AMD EPYC, Intel Xeon).", "rev-vdW-DF2 relaxation, 2 runs (85 atoms): 161 to 388 s each on 8 vCPUs (AMD EPYC, Intel Xeon).", "rev-vdW-DF2 single point, 2 runs (85 atoms): 80 to 90 s each on 8 vCPUs (AMD EPYC).", "vdW-DF2 relaxation, 2 runs (85 atoms): 262 to 1,038 s each on 8 vCPUs (AMD EPYC, Intel Xeon).", "vdW-DF2 single point, 2 runs (85 atoms): 68 to 144 s each on 8 vCPUs (AMD EPYC)."]}